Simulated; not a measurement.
{"formula": "FeAl", "space_group": "P4/mmm", "property": "relaxed structure and ground state", "method": {"name": "r²SCAN", "program": "VASP 6.6.1", "in_general": "The crystal is relaxed with density functional theory in VASP, a plane-wave PAW code, using r²SCAN, a meta-GGA functional, with spin. DFT starts from a learned potential's guess (PET-MAD or PET-OMat) where that lies near the starting structure, and from the starting structure too where the guess goes far. A few collinear magnetic orders are tried wherever a moment survives, and the relaxation keeps the starting symmetry unless such an order lowers it. All this is at 0 K, for perfectly ordered crystals, without zero-point energy, spin–orbit coupling, a Hubbard U or long-range dispersion forces. VASP gives the energies, forces and stresses, and our own optimiser moves the atoms and the cell, with the stress corrected for the finite cutoff.", "caveats": ["In our tests r²SCAN made most magnetic metals' net moments too large, a few by over half. A weak moment can be several times too large, and even a large one may not be real.", "r²SCAN puts the magnetic metals Cr, Fe and Co too low in energy beside many of their compounds, so one that has been made can seem unstable, most of all where that element is among its competing phases. In our tests, the formation energies of CoSb, Co₂P, Zr₂Co, HfCo₂, FeGe, FeSi and Cr₃Si lay about 0.1 to 0.2 eV per atom above measured ones, but those of Pt's alloys with Cr or Fe (CrPt₃, FePt, FePt₃ and Fe₃Pt) lay about as far below."]}, "notes": ["r²SCAN puts the magnetic metals Cr, Fe and Co too low in energy beside many of their compounds, so one that has been made can seem unstable, most of all where that element is among its competing phases. In our tests, the formation energies of CoSb, Co₂P, Zr₂Co, HfCo₂, FeGe, FeSi and Cr₃Si lay about 0.1 to 0.2 eV per atom above measured ones, but those of Pt's alloys with Cr or Fe (CrPt₃, FePt, FePt₃ and Fe₃Pt) lay about as far below.", "In our tests r²SCAN made most magnetic metals' net moments too large, a few by over half. A weak moment can be several times too large, and even a large one may not be real."], "values": {"volume_Å3_per_atom": 12.6, "density_g_per_cm3": 5.46, "formation_energy_eV_per_atom": -0.199, "cohesive_energy_eV_per_atom": 4.33, "band_gap_eV": 0.0, "magnetic_order": "antiferromagnetic", "net_spin_moment_μB_per_formula_unit": 0.0, "largest_atomic_spin_moment_μB": 2.27}, "structure": {"cell": {"a": 3.05, "c": 2.709}, "sites": [["Fe", "1a", 0, 0, 0], ["Al", "1d", 0.5, 0.5, 0.5]], "relaxed_in": "r²SCAN", "starting_structure": "a measured one from the Crystallography Open Database", "before_relaxation": {"space_group": "Pm-3m", "cell": {"a": 2.91}, "sites": [["Fe", "1a", 0, 0, 0], ["Al", "1b", 0.5, 0.5, 0.5]]}}, "measured": ["Measured at an unlisted temperature, in space group Pm-3m: a = 2.910 Å (Makhlouf et al., Journal of Magnetism and Magnetic Materials 135, 257, 1994; COD 1541193). The relaxed volume is 2.3% larger. The relaxed crystal is less symmetric than the measured one: its cell's shape differs by strains of up to 7.9%."], "notes_on_the_results": {"notes": ["Relaxed FeAl: space group P4/mmm, 2 atoms in the primitive cell, 12.60 Å³ per atom, 5.46 g/cm³", "The crystal began in space group Pm-3m with 2 atoms in the primitive cell, and lost some of that symmetry.", "Neighbours: Fe has 8 Al at 2.55 Å and 2 Fe at 2.71 Å. Al has 8 Fe at 2.55 Å and 2 Al at 2.71 Å.", "Formation energy: −0.199 eV per atom, from ferromagnetic bcc Fe (space group Im-3m) and fcc Al (space group Fm-3m).", "Cohesive energy: 4.33 eV per atom, from free atoms. The elements' own are Fe 4.66, Al 3.60. These all leave out spin–orbit coupling, which usually lowers a free atom's energy more than a bound one's, and so would probably lower the crystal's cohesive energy by up to about 0.03 eV per atom.", "Magnetism: antiferromagnetic, with no net moment. Spins are parallel out to 2.71 Å, and opposed in all of the Fe–Fe pairs at 3.05 Å and in all at 4.08 Å. The spins form alternating (110) layers, 2.2 Å apart. The moments within atomic spheres, whose radii are about 0.4 of each atom's shortest bond and so grow with it, are Fe ±2.27 μB.", "This is the lowest state found from 15 collinear starts. On one structure from earlier in the search, far from the final one, rougher runs with fewer k-points give the states these energies in meV per Fe, by the share of Fe–Fe pairs that are opposed: this order (2/3 at 2.94 Å), −171; 1/3 at 2.94 Å, −77; all at 2.94 Å, −22; parallel, 0. With each relaxed and with the full k-points, this state lies 176 meV per Fe below parallel spins.", "Band gap (r²SCAN): none, so it is a metal. The density of states at the Fermi level, averaged over about 0.1 eV, is 0.50 per eV per atom."]}, "run_times": {"this_calculation": ["VASP, r²SCAN single point, 20 runs (light settings): from 16 s (2 atoms, 13×13×13 k-mesh) to 4.3 min (2 atoms, 256 k-points, spin-polarised) on 16 vCPUs, summing to 21 min.", "The learned potential PET-OMat, finite-difference Hessian to precondition DFT's relaxation, 6 runs: from 8 s to 12 s (both of those: 4 atoms) on 4 vCPUs (Intel Xeon), summing to 58 s.", "VASP, r²SCAN relaxation, 5 runs (spin-polarised): from 75 s (2 atoms, 2,048 k-points, 2 steps) to 5.4 min (4 atoms, 432 k-points, 7 steps) on 16 vCPUs (AMD EPYC), summing to 11 min.", "VASP, r²SCAN relaxation (4 atoms, 2,106 k-points, spin-polarised, 6 steps): 7.7 min on 32 vCPUs (AMD EPYC).", "VASP, r²SCAN single point with band energies (4 atoms, 2,106 k-points, bands at 228 k-points, spin-polarised): 2.6 min on 32 vCPUs (Intel Xeon).", "Together these used 14 vCPU-hours."]}}